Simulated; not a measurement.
{"formula": "CaVO3", "space_group": "Pnma", "property": "surface energy and work function", "of": {"face": "(1 2 0)", "termination": "O, with O at 0.43 Å and Ca2V2O2 at 1.08 Å beneath it as cut"}, "method": {"name": "r²SCAN on a slab", "program": "dft"}, "notes": ["The cut isn't flat, but goes round some atoms.", "The cut breaks 23.1 Ca–O (2.38 to 2.96 Å) and 11.5 V–O (1.91 to 1.94 Å) bonds per nm², for the two new faces together.", "The slab is bare and stoichiometric. A learned potential (PET-OMat) chose its cut and starting positions, from which r²SCAN relaxed it.", "The remaining notes are on the crystal's structure and ground state.", "Without a U, r²SCAN can turn an insulating oxide or halide with moments into a metal.", "r²SCAN can give a metal moments that are too large, or that the real one lacks, and can choose the wrong order."], "caution": "Some of these results are doubtful; see the notes after them.", "structure": {"cell": {"a": 5.348, "b": 7.514, "c": 5.306}, "sites": [["Ca", "4c", 0.0349, 0.25, 0.4928], ["V", "4a", 0, 0, 0], ["O", "4c", 0.4865, 0.25, 0.5667], ["O", "8d", 0.2184, 0.5346, 0.7124]], "relaxed_in": "r²SCAN", "starting_structure": "a calculated one from the Materials Project", "slab": {"atoms": 80, "thickness_A": 12.3, "surface_cell": {"a": 5.31, "b": 13.07, "gamma": 90.0}}}, "values": {"surface_energy_J_per_m2": null, "work_function_eV": null}, "ground_state": {"method": "r²SCAN", "program": "dft", "energy_above_hull_meV_per_atom": 0, "magnetic_order": "ferromagnetic", "kind_of_order_is_decided_in_this_method": false}, "notes_on_the_results": {"notes": ["More than 3.5 Å below the face, neighbouring atoms move 0.5 Å against each other as the slab relaxes, so it may no longer be a piece of this crystal. So its figures are unreliable, and none is given as a value.", "In r²SCAN+U (U = 1 eV on V) the crystal has a gap of 0.35 eV. Here it's relaxed and cut without the U, since our slabs can't be started from the orbitals that it fills with one. The slab's d or f electrons may still have settled in other orbitals than the crystal's, which isn't checked directly.", "The remaining notes are on the crystal's structure and ground state.", "Learned potentials relaxed some other structures of this formula and put them higher, and DFT didn't calculate them, so one may still be lower.", "The magnetic order is undecided, since the lowest states are too close to rank with confidence."], "on_the_method": {"known_error": "None applies, since it gives no value."}}, "run_times": {"this_property": ["The learned potential PET-OMat, first guess at the structure, which DFT may not use (20 atoms): 12 s on 4 vCPUs (AMD EPYC).", "The learned potential PET-OMat, screening and relaxations of candidate slabs, 4 runs: from 93 s (at most 96 atoms, 1 face) to 4.4 min (at most 96 atoms, 10 faces) on 16 vCPUs (AMD EPYC), summing to 11 min.", "r²SCAN relaxation in a fixed cell, 4 runs (spin-polarised, cell with vacuum): from 15 min (40 atoms, 49 k-points, 10 steps) to 2.9 h (80 atoms, 21 k-points, 17 steps) on 16 vCPUs, summing to 6.3 h.", "r²SCAN single point, 7 runs (spin-polarised): from 92 s (20 atoms, 1,144 k-points) to 21 min (80 atoms, 55 k-points, cell with vacuum) on 16 vCPUs, summing to 60 min.", "Together these used 119 vCPU-hours.", "These runs were for 4 cuts of its faces together."]}}